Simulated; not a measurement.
{"molecule": "Ir(CO)3", "what": "The cross section and rate for the ionisation of tricarbonyliridium by electrons, with its polarisability, in the gas", "formula": "C3IrO3", "ligands": {"CO": "carbonyl"}, "about": "Each species is calculated as one molecule in vacuum, in its lowest form found. Molecules are chosen to fill series, and some have never been made.", "series": ["The ions of M(CO)3, in the gas", "The ions of Ir(CO)ₙ, in the gas"], "method": {"structure": "The lowest form found of the neutral, a doublet, from starts that the learned potential OrbMol-v2 proposed. It was relaxed in ωB97X-D3(BJ), in PySCF.", "cross_section": "The binary-encounter-Bethe (BEB) model of Kim and Rudd (Phys. Rev. A 50, 3954), a formula with no fitted constant, on the binding and kinetic energies of Hartree–Fock orbitals from PySCF 2.15.1. Those are in def2-TZVP. The level with the largest share (99%) of the orbital that ωB97X-D3(BJ)'s ion lacks is moved to ωB97M-V's vertical ionisation energy, as is any that lies above that, and the others keep Hartree–Fock's energies, which are often too deep. The rates depend strongly on those levels, so they're rougher than the peak. It's the total over all the ions that a collision gives, but leaves out excitation followed by autoionisation. Orbitals of like energies are listed together. Atoms beyond Ne have that basis uncontracted, and SBKJC core potentials, after Huo and Kim (Chem. Phys. Lett. 319, 576). Ionisation from those cores is left out.", "on_G₀W₀'s_levels": "The same sum, on ωB97X-D3(BJ)'s orbitals in that basis, with their binding energies from PySCF's G₀W₀ (density-fitted, by analytic continuation), and with no level moved. Each estimates a band of the photoelectron spectrum, without spin–orbit coupling, though beyond about 20 eV a real band often breaks up into satellites. Levels that DFT puts deeper than 40 eV only keep DFT's energies, and are marked so. A level's make-up is Löwdin's, in the free atoms' orbitals. Each spin has levels of its own, which only roughly stand for the ion's multiplets.", "dipole_and_polarisability": "ωB97M-V without its VV10 term, in PySCF, with all electrons in x2c-TZVPPall and diffuse functions. The polarisability is the electronic part alone, from the dipole in small static fields."}, "checks_against_measurements": ["On 1 measured peak cross section of a transition metal's compound, BEB on Hartree–Fock's levels is off by 0.30 Å² (2.0%), but that is too few to judge. BEB on G₀W₀'s levels is off by 9.7%.", "The rates, and the cross sections away from the peak, aren't checked.", "On 23 measured first photoelectron bands of transition metals' compounds (mostly closed shells), G₀W₀ is off by a mean of 0.25 eV (2.6%) and at most 0.7 eV, which passes the limit of 5% that was set beforehand. Their deeper levels aren't checked.", "On 16 measured polarisabilities (of hydrides, halides, three metallocenes and OsO4), ωB97M-V is off by a mean of 0.31 Å³ (3.6%), which passes the limit of 6% that was set beforehand, as do its trends. It had no case like this one, so this counts as unchecked."], "vertical_ionisation_energy_eV": {"ωB97M-V": 7.88, "PBE0-D3(BJ)": 8.08, "r²SCAN-D4": 8.19, "B2GP-PLYP-D3(BJ)": 8.05, "CCSD(T)": 7.89}, "Hartree–Fock_orbitals_[binding_eV,kinetic_eV,electrons]": [[8.3, 36.6, 1, "moved to the ionisation energy"], [9.7, 48.3, 1], [10.0, 50.0, 1], [10.7, 54.9, 1], [11.0, 54.7, 1], [11.2, 55.5, 2], [11.7, 54.2, 2], [17.2, 52.0, 2], [17.6, 52.3, 5], [17.9, 51.7, 5], [18.5, 53.0, 3], [19.0, 54.7, 1], [20.0, 55.9, 2], [22.3, 69.1, 4], [23.1, 58.1, 2], [41.4, 77.7, 6], [66.2, 59.8, 4], [67.4, 59.7, 2], [114.0, 45.6, 2], [310.3, 436.2, 6], [562.4, 794.4, 6]], "BEB_cross_section_Å²": {"8 eV": 0.0126, "10 eV": 0.246, "12 eV": 0.821, "15 eV": 2.02, "20 eV": 3.99, "30 eV": 7.98, "50 eV": 11.7, "70 eV": 12.9, "100 eV": 13.1, "200 eV": 11.1, "500 eV": 6.86, "1000 eV": 4.26}, "its_peak": {"eV": 88, "Å²": 13.1}, "BEB_rate_coefficient_for_Maxwellian_electrons_m³_per_s": {"kT = 2 eV": {"value": 4.4e-16, "with_the_methods'_highest_and_lowest_ionisation_energies": [3.9e-16, 4.4e-16]}, "kT = 3 eV": {"value": 2.9e-15, "with_the_methods'_highest_and_lowest_ionisation_energies": [2.7e-15, 2.9e-15]}, "kT = 5 eV": {"value": 1.6e-14, "with_the_methods'_highest_and_lowest_ionisation_energies": [1.6e-14, 1.6e-14]}, "kT = 10 eV": {"value": 8.3e-14, "with_the_methods'_highest_and_lowest_ionisation_energies": [8.1e-14, 8.3e-14]}}, "on_G₀W₀'s_levels": {"G₀W₀_levels_[binding_eV,kinetic_eV,electrons,make-up]": [[7.8, 41.9, 1, "29% Ir 5d, 26% C 2p"], [8.6, 48.3, 2, "78% Ir 5d"], [9.4, 56.0, 1, "83% Ir 5d"], [9.8, 55.8, 3, "82% Ir 5d"], [10.5, 56.5, 1, "67% Ir 5d, 24% O 2p"], [10.7, 55.8, 1, "63% Ir 5d, 25% O 2p"], [15.0, 52.9, 2, "36% C 2s, 29% C 2p"], [16.1, 53.7, 6, "66% O 2p, 30% C 2p"], [16.4, 54.0, 7, "55% O 2p, 28% C 2p"], [16.7, 49.8, 1, "55% O 2p, 34% C 2p"], [17.4, 61.8, 2, "52% O 2p"], [19.3, 68.0, 4, "45% O 2p, 24% C 2s"], [19.9, 53.7, 2, "32% C 2s, 20% O 2p"], [35.2, 78.9, 6, "57% O 2s"], [59.5, 60.5, 4, "99% Ir 5p", "DFT's"], [60.4, 60.2, 2, "98% Ir 5p", "DFT's"], [103.0, 46.7, 2, "95% Ir 5s", "DFT's"], [283.6, 435.4, 6, "99% C 1s", "DFT's"], [525.7, 793.7, 6, "100% O 1s", "DFT's"]], "BEB_cross_section_Å²": {"8 eV": 0.0201, "10 eV": 0.499, "12 eV": 1.5, "15 eV": 2.91, "20 eV": 5.71, "30 eV": 10.4, "50 eV": 14.4, "70 eV": 15.6, "100 eV": 15.5, "200 eV": 12.9, "500 eV": 7.93, "1000 eV": 4.89}, "its_peak": {"eV": 83, "Å²": 15.7}, "BEB_rate_coefficient_for_Maxwellian_electrons_m³_per_s": {"kT = 2 eV": 7.2e-16, "kT = 3 eV": 4.4e-15, "kT = 5 eV": 2.3e-14, "kT = 10 eV": 1.1e-13}, "agreement": "Its first level, at 7.79 eV, is 1% below ωB97M-V's vertical ionisation energy. Its peak is 20% above that on Hartree–Fock's levels, and its rate at kT = 3 eV is 54% above theirs."}, "in_ωB97M-V": {"dipole_moment_D": 0.4, "mean_polarisability_Å³": 13.1}, "atoms_in_ωB97X-D3(BJ)_Å": "Ir 0.000 0.000 0.000; C -0.224 -1.876 0.424; O -0.419 -2.966 0.683; C -1.770 0.527 0.240; O -2.855 0.849 0.387; C 0.725 1.725 -0.500; O 1.091 2.762 -0.787", "run_times": ["ωB97X-D3(BJ) relaxations of a neutral species, with its vibrations, and its single points in four functionals and with spin–orbit coupling, and its ions at that structure, its Hartree–Fock orbitals and its dipole in small fields, in PySCF (7 atoms): 1,010 s on 8 vCPUs (AMD EPYC).", "ωB97X-D3(BJ) single points of a neutral and its cation, with the neutral's Hartree–Fock orbitals and G0W0 levels, in PySCF (7 atoms): 106 s on 8 vCPUs (Intel Xeon)."]}